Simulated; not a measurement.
{"formula": "Co2RhS4", "space_group": "Imma", "property": "magnetic ground state among collinear orders", "method": {"name": "r²SCAN", "program": "dft", "known_error": "On insulators without a U in our tests, it told rightly whether a magnet has a net moment or is an antiferromagnet in 124 of 135, missed measured ordered moments by 0.4 μB on average, and gave an order to 9 of 22 that really have none. Its competing phases and elements may have used any of our builds. Put on one zero, their energies agreed within 0.13 meV per atom in nine of ten, but about one magnetic run in fifty ended in another state."}, "notes": ["The moments are spins alone, and a site's is that within a sphere whose radius is about 0.4 of its atom's shortest bond.", "A label such as Co2 counts that element's sites, in the structure's order.", "r²SCAN's large moments can open a gap in a chalcogenide or pnictide of Fe, Co or Ni that is really a metal, as FeSe is, though a real gap may also be over twice as wide."], "caution": "Some of these results are doubtful; see the notes after them.", "values": {"magnetic_order": "antiferromagnetic", "kind_of_order_is_decided_in_this_method": true, "net_moment_μB_per_formula_unit": 0.0, "site_moments_μB": {"Co2": [2.07, -2.07]}, "list_of_orders": [{"order": "the ground state's order (spins opposed in all of the Co2–Co2 pairs at 4.17 Å and all at 4.21 Å)", "energy_meV_per_magnetic_atom": -101}, {"order": "spins opposed in all of the Co2–Co2 pairs at 4.17 Å and half at 4.21 Å", "energy_meV_per_magnetic_atom": -75}, {"order": "spins opposed in half of the Co2–Co2 pairs at 4.17 Å and all at 4.21 Å", "energy_meV_per_magnetic_atom": -65}, {"order": "spins opposed in all of the Co2–Co2 pairs at 4.17 Å and none at 4.21 Å", "energy_meV_per_magnetic_atom": -60}, {"order": "parallel spins", "energy_meV_per_magnetic_atom": 0}]}, "structure": {"cell": {"a": 6.781, "b": 6.86, "c": 9.65}, "sites": [["Co", "4c", 0.25, 0.25, 0.25], ["Co", "4e", 0, 0.25, 0.6252], ["Rh", "4a", 0, 0, 0], ["S", "8h", 0, 0.027, 0.2439], ["S", "8i", 0.2357, 0.25, 0.0153]], "relaxed_in": "r²SCAN", "starting_structure": "a calculated one from the Materials Project"}, "ground_state": {"method": "r²SCAN", "program": "dft", "energy_above_hull_meV_per_atom": 6}, "notes_on_the_results": {"notes": ["By their coarse meshes of k-points, the list's energies can be several meV off.", "Spins are opposed in all of the Co2–Co2 pairs at 4.16 Å and in all at 4.20 Å. The spins form alternating (001) layers, 2.4 Å apart.", "This is the lowest state found from 15 collinear starts. The list's distances and energies, per magnetic atom, are from rougher runs with fewer k-points, on the structure relaxed from parallel spins. With the two compared states relaxed and with the full k-points, this state lies 107 meV per magnetic atom below parallel spins. The list leaves out further states, from −59 up. The atoms that count as magnetic here are half of the Co."]}}